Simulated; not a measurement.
{"formula": "C24H20N2O6", "space_group": "P-1", "property": "band gap", "method": {"name": "HSE06, without phonons or spin–orbit coupling, but for the values that name the coupling", "program": "dft", "known_error": ""}, "notes": ["Coordinates of k are in the reciprocal axes of the conventional cell."], "values": {"band_gap_eV": 3.34, "gap_type": "direct", "valence_top_at": "zone-boundary point k = (0, 0, 0.5)", "conduction_bottom_at": "zone-boundary point k = (0, 0, 0.5)", "least_direct_gap_eV": 3.34, "band_gap_with_spin_orbit_eV": 3.34}, "structure": {"cell": {"a": 7.795, "b": 8.132, "c": 8.283, "alpha": 86.31, "beta": 82.23, "gamma": 65.75}, "sites": [["C", "2i", 0.0122, 0.3046, 0.1116], ["C", "2i", 0.0348, 0.5748, 0.7581], ["C", "2i", 0.0904, 0.9878, 0.4505], ["C", "2i", 0.1181, 0.7633, 0.9197], ["C", "2i", 0.174, 0.8546, 0.3314], ["C", "2i", 0.1849, 0.0973, 0.4709], ["C", "2i", 0.2093, 0.5269, 0.6618], ["C", "2i", 0.1983, 0.2507, 0.0143], ["C", "2i", 0.2918, 0.714, 0.8255], ["C", "2i", 0.3359, 0.5957, 0.6965], ["C", "2i", 0.344, 0.8354, 0.2414], ["C", "2i", 0.3535, 0.0696, 0.3745], ["H", "2i", 0.08, 0.8558, 0.0196], ["H", "2i", 0.1098, 0.7647, 0.3077], ["H", "2i", 0.129, 0.2042, 0.5597], ["H", "2i", 0.1986, 0.4415, 0.1913], ["H", "2i", 0.2408, 0.4378, 0.5599], ["H", "2i", 0.3716, 0.1037, 0.8365], ["H", "2i", 0.3923, 0.7655, 0.8529], ["H", "2i", 0.4139, 0.7331, 0.1486], ["H", "2i", 0.4289, 0.1537, 0.3869], ["H", "2i", 0.4721, 0.5562, 0.6222], ["O", "2i", 0.0858, 0.4941, 0.2761], ["O", "2i", 0.2345, 0.1354, 0.8982], ["O", "2i", 0.3141, 0.3111, 0.0429], ["N", "2i", 0.4335, 0.9404, 0.2625]], "relaxed_in": "r²SCAN+rVV10", "starting_structure": "a measured one from the Crystallography Open Database"}, "ground_state": {"method": "r²SCAN+rVV10", "program": "dft", "energy_above_hull_meV_per_atom": 188, "band_gap_eV": 2.57, "magnetic_order": "none"}, "notes_on_the_results": {"notes": ["The valence bands are as high at the zone-boundary point k = (0.5, 0, 0.5), to within 0.01 eV.", "Spin–orbit coupling doesn't change the gap in r²SCAN on this structure, and so is taken not to change HSE06's.", "The remaining notes are on the crystal's structure and ground state.", "Its volume ends 6% smaller than in the measured structure from which it began. The calculation leaves out thermal and zero-point expansion."]}, "run_times": {"this_property": ["HSE06 single point with band energies (52 atoms, 3×3×3 k-mesh, bands at 9 k-points): 29 s on 32 vCPUs (AMD EPYC).", "r²SCAN single point, 2 runs (52 atoms): 9 s (3×3×3 k-mesh) and 16 s (96 k-points) on 16 vCPUs (AMD EPYC).", "r²SCAN single point with band energies, 3 runs (52 atoms, 3×3×3 k-mesh): from 10 s (bands at 15 k-points) to 19 s (bands at 83 k-points) on 16 vCPUs (AMD EPYC), summing to 42 s.", "r²SCAN+SOC single point with band energies (52 atoms, 3×3×3 k-mesh, with a search for the band edges over many further k-points): 24 s on 16 vCPUs (AMD EPYC).", "Together these used 40 vCPU-minutes.", "Of these, the runs added for a study of the band edges with spin–orbit coupling (methods run: r²SCAN, r²SCAN+SOC) used 24 vCPU-minutes.", "A calculation may also rest on runs that weren't added for it."]}}